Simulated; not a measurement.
{"formula": "Ti2Sb", "space_group": "Pnma", "property": "electric field gradients and quadrupole couplings", "method": {"name": "r²SCAN", "program": "dft", "known_error": "In our tests on 74 crystals, 83 quadrupole couplings of various elements lay typically 10% from the measured ones, and within 25% four times in five, though small ones can be far off."}, "notes": ["The gradients are for atoms at rest. Vzz is the tensor's principal value of largest size. A coupling is the size of eQVzz/h, for the isotope's tabulated quadrupole moment Q (Stone, IAEA, INDC(NDS)-0833, 2021). A site's number counts its element's sites in the structure's order.", "Spin–orbit coupling is left out, which can move the gradients at and beside Sb. In our tests it moved some heavy elements' by next to nothing, and Bi's in Bi₂Se₃ by over half."], "caution": "Some of these results are doubtful; see the notes after them.", "values": {"sites": {"Ti1": {"Vzz_1e21_V_per_m2": -2.88, "asymmetry": 0.89, "isotope": "49Ti", "quadrupole_coupling_size_MHz": 17.2, "highest_NQR_line_MHz": 3.37}, "Ti2": {"Vzz_1e21_V_per_m2": 2.3, "asymmetry": 0.63, "isotope": "49Ti", "quadrupole_coupling_size_MHz": 13.7, "highest_NQR_line_MHz": 2.82}, "Sb": {"Vzz_1e21_V_per_m2": 4.91, "asymmetry": 0.69, "Vzz_axis": "at 87° to its shortest bond (to Ti)", "isotope": "121Sb", "quadrupole_coupling_size_MHz": 64.5, "highest_NQR_line_MHz": 18.0}}}, "structure": {"cell": {"a": 6.974, "b": 3.709, "c": 8.707}, "sites": [["Ti", "4c", 0.0706, 0.25, 0.1877], ["Ti", "4c", 0.1246, 0.25, 0.5707], ["Sb", "4c", 0.2245, 0.25, 0.8761]], "relaxed_in": "r²SCAN", "starting_structure": "a calculated one from the Alexandria database"}, "ground_state": {"method": "r²SCAN", "program": "dft", "energy_above_hull_meV_per_atom": 29, "magnetic_order": "none"}, "notes_on_the_results": {"notes": ["By Löwdin's projections, Sb's p orbital along the axis of Vzz holds 1.31 electrons, and the two across it 1.30 each on average. These counts move charge from anions to cations, so they compare only between sites with like neighbours, and to about 0.03 electron. In our tests an imbalance of under 0.2 electron followed the gradient poorly.", "At Ti1 and Ti2, a coarser mesh of k-points may change the gradient by up to a quarter, or by 0.04 × 10²¹ V/m² where it is small.", "Where the asymmetry is near 1, Vzz's sign and axis say little.", "The remaining notes are on the crystal's structure and ground state.", "The crystal lies 29 meV per atom above another structure of this formula, one from our own calculations in space group Cmce."]}, "run_times": {"this_property": ["r²SCAN single point with electric field gradients (12 atoms, 840 k-points): 26 s on 16 vCPUs (Intel Xeon).", "r²SCAN single point with electric field gradients (12 atoms, 360 k-points): 49 s on 4 vCPUs (Intel Xeon).", "r²SCAN single point (12 atoms, 360 k-points): 74 s on 4 vCPUs (Intel Xeon).", "Together these used 15 vCPU-minutes."]}}